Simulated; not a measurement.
{"formula": "Sr2PtP3", "space_group": "Fmmm", "property": "plasma frequency and Fermi velocity", "method": {"name": "r²SCAN", "program": "The DFT code and BoltzTraP2 26.3.1", "known_error": "In our tests on 28 metals, its plasma frequencies missed the measured ones by 13% in the median and were mostly too high, most of all in the magnets Fe and FeSn, at 1.7 and 2.6 times the measured."}, "notes": ["BoltzTraP2 interpolated the bands from 136 irreducible k-points. The sums over the Fermi surface are at 300 K, without spin–orbit coupling. The plasma frequency is Drude's, unscreened. All electrons are taken to have one mean free path λ, which isn't calculated. Correlations that make electrons heavier are left out."], "values": {"plasma_frequency_eV": 3.17, "rms_fermi_velocity_1e5_m_per_s": 5.02, "resistivity_times_mean_free_path_1e-16_ohm_m2": 27.7, "lowest_plasma_frequency_eV": 1.61, "highest_plasma_frequency_eV": 4.62, "resistivity_times_mean_free_path_along_best_axis_1e-16_ohm_m2": 14.4, "resistivity_times_mean_free_path_along_worst_axis_1e-16_ohm_m2": 87.2}, "structure": {"cell": {"a": 8.785, "b": 8.943, "c": 13.67}, "sites": [["Sr", "8f", 0.25, 0.25, 0.25], ["Sr", "8g", 0.2356, 0, 0], ["Pt", "8i", 0, 0, 0.3261], ["P", "8i", 0, 0, 0.1581], ["P", "16m", 0, 0.2204, 0.42]], "relaxed_in": "r²SCAN", "starting_structure": "a calculated one from the Alexandria database"}, "ground_state": {"method": "r²SCAN", "program": "dft", "energy_above_hull_meV_per_atom": 114, "magnetic_order": "none"}, "notes_on_the_results": {"notes": ["The plasma frequency is 4.62 eV along b, 2.48 along c and 1.61 along a, with a root mean square of 3.17. On their own k-mesh, these sums have 0.34 states per eV and atom at the Fermi level.", "The resistivity times λ is 14.4 × 10⁻¹⁶ Ω m² along b, 36.1 along c and 87.2 along a, with a harmonic mean of 27.7."]}, "run_times": {"this_property": ["r²SCAN single point with band energies, 3 runs (12 atoms, 192 k-points): from 9 s (bands at 62 k-points) to 16 s (bands at 320 k-points) on 16 vCPUs (AMD EPYC), summing to 37 s.", "BoltzTraP2, band interpolation and Boltzmann transport, 2 runs (12 atoms, 4 bands): 3 s (62 irreducible k-points) and 3 s (136 irreducible k-points) on 4 vCPUs (Intel Xeon).", "Together these used 10 vCPU-minutes."]}}